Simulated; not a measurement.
{"formula": "C3H3N3O2", "space_group": "P2_1/c", "property": "lattice thermal conductivity", "of": {"temperature_K": 300}, "method": {"name": "the phonons' Boltzmann equation with three-phonon, four-phonon and isotope scattering, and wave-like tunnelling between branches, on forces from r²SCAN+rVV10", "program": "The DFT code, phono3py 4.13 and FourPhonon 1.3, with our own scripts for the force constants", "known_error": "In our tests near 300 K, some in PBEsol, crystals that were too anharmonic for this method or had imaginary modes came out at 0.3 to 4 times the measured value."}, "notes": ["An element's sites are numbered in the order in which the structure lists them.", "Wavevectors q are in the reciprocal axes of the conventional cell.", "The remaining notes are on the crystal's structure and ground state.", "In a crystal of molecules, the gap in r²SCAN+rVV10 was typically 35 to 45% narrower than by G₀W₀ in our tests."], "caution": "Some of these results are doubtful; see the notes after them.", "structure": {"cell": {"a": 6.812, "b": 9.838, "c": 6.914, "beta": 116.66}, "sites": [["C", "4e", 0.0452, 0.0974, 0.3015], ["C", "4e", 0.2439, 0.6653, 0.4658], ["C", "4e", 0.253, 0.5252, 0.4773], ["H", "4e", 0.0186, 0.1165, 0.7636], ["H", "4e", 0.2005, 0.0923, 0.4444], ["H", "4e", 0.37, 0.0433, 0.0941], ["O", "4e", 0.3653, 0.6197, 0.0726], ["O", "4e", 0.4345, 0.2115, 0.7386], ["N", "4e", 0.0586, 0.7095, 0.293], ["N", "4e", 0.0679, 0.0155, 0.8049], ["N", "4e", 0.4004, 0.7423, 0.1077]], "relaxed_in": "r²SCAN+rVV10", "starting_structure": "a measured one from the Crystallography Open Database"}, "values": {"conductivity_W_per_m_K": null}, "ground_state": {"method": "r²SCAN+rVV10", "program": "dft", "energy_above_hull_meV_per_atom": 448, "magnetic_order": "none"}, "notes_on_the_results": {"notes": ["The conductivity isn't settled, since the calculation gives its phonons a mean width of 19.9% of their frequencies, counting none as over 100%, which is too wide for the method, whose limit is 8%. That width may be the method's error, since the crystal has stiff bonds, with phonons up to 3278 cm⁻¹, and where such bonds swing, as in a molecular ion, this method can overstate four-phonon scattering. Without four-phonon scattering, whose calculated rates are unsure once they are so high, the mean width would be 2.0%. The fitted force constants give no imaginary phonon.", "Much of the heat would pass by tunnelling between modes, which this method overestimates in a crystal of weakly bound layers, chains or molecules. The solution itself came to 1.14 W/(m K), as a mean over directions. That and the figures below may be far off, and count as no values. In our tests, crystals that were too anharmonic mostly came out at 0.4 to 0.9 times their measured conductivities, but CuI at 4 times. The force constants were fitted to the forces in 70 randomly displaced supercells, with Born charges found by perturbation theory with r²SCAN.", "By direction, the solution came to 0.79 W/(m K) along a, 1.51 along b and 0.67 along c, and its principal values are 0.44, 1.48 and 1.51. The lowest lies 28° from c. The lowest isn't settled, since much of it is tunnelling between modes, which this method overestimates across weakly bound layers or chains. The middle principal value, 1.48, may be too high, since 68% of it is tunnelling between modes, which this method overestimates across weakly bound chains or molecules.", "The heat capacity is 1.77 MJ/(m³ K). In displacements as large as classical thermal motion's, the cubic forces are 11% of the harmonic ones. The strongest bonds set that figure, which says little of a loosely held atom. Over all the modes, most of which carry little heat, the phonons' widths are on average 19.9% of their frequencies, and would be 2.0% without four-phonon scattering. Four-phonon collisions make 40% of the scattering of those that carry the heat.", "Half of the heat is carried by phonons below 46 cm⁻¹, and nine tenths below 155, in a spectrum that reaches 3278 and whose widest gap runs from 1581 to 2883. Half is carried by free paths of over 4.2 nm, in modes that hold 1.5% of the heat capacity. Half is carried by phonons that are faster than 2.5 km/s, and half by those that live longer than 1.7 ps. These medians follow whichever modes still carry the heat, so more scattering can raise them.", "By frequency, 35% of the heat is carried below 40 cm⁻¹, and from there, in steps of 20 cm⁻¹, the shares are 32, 9, 1, 1, 2, 9, 3 and 2%, with 5% above 200. By branch, counted from the lowest at each wavevector, the first 6 carry 26, 22, 14, 6, 4 and 4%, and the other 126 together 24%.", "These are the 8 modes with the largest shares of the heat on this mesh of 125 wavevectors, each with its number of equivalent wavevectors, its frequency, speed and lifetime, and their joint share: branch 2 at q = (0, 1/5, 0), ×2, 26 cm⁻¹, 3.7 km/s, 8.5 ps, 4.1%; branch 1 at q = (1/5, 1/5, −1/5), ×4, 29 cm⁻¹, 3.3 km/s, 3.6 ps, 3.9%; branch 2 at q = (1/5, 0, 0), ×2, 35 cm⁻¹, 3.3 km/s, 4.5 ps, 3.0%; branch 3 at q = (1/5, 1/5, −1/5), ×4, 44 cm⁻¹, 3.9 km/s, 1.6 ps, 2.5%; branch 2 at q = (1/5, 1/5, 0), ×4, 34 cm⁻¹, 2.5 km/s, 3.9 ps, 2.3%; branch 3 at q = (1/5, 0, 0), ×2, 43 cm⁻¹, 4.0 km/s, 2.2 ps, 2.0%; branch 1 at q = (1/5, 1/5, 0), ×4, 25 cm⁻¹, 2.4 km/s, 3.6 ps, 2.0%; branch 2 at q = (0, 0, 1/5), ×2, 34 cm⁻¹, 3.2 km/s, 3.3 ps, 2.0%. The modes nearest Γ also stand for the longer waves that the mesh misses, so their shares, and those of the lowest frequencies, depend on the mesh. The four-phonon rates are sampled at random, so the lifetime and share of a mode that is scattered mostly that way can be far off.", "It would be 65% higher without four-phonon scattering, the same with one isotope of each element, and the same by relaxation times. Tunnelling between modes gives 53% of it, or 0.60 W/(m K), which is left out of the shares of the heat above. Our own correction for the longest sound waves, which phono3py's mesh samples poorly, gives 7% of the conductivity. In grains of 100 nm, whose walls scatter every phonon, it is 1.11 W/(m K), or 97% as much. That includes 0.60 W/(m K) of tunnelling, which was calculated again with the walls' scattering added to the modes' widths. Of the heat in those grains, tunnelling aside, half is carried below 47 cm⁻¹ and nine tenths below 158, and the lowest three branches carry 61%. Tunnelling isn't calculated again for the mean values without four-phonon scattering and with one isotope of each element, but is held at 0.60 W/(m K).", "By the fitted force constants, the lowest optical mode at Γ is 41 cm⁻¹, with 38% of its kinetic energy on O (20% on O1 and 18% on O2), 37% on N (16% on N3 and 15% on N1) and 23% on C (10% on C2); and the lowest mode of the waves that double the cell, at q = (0, 1/2, 0), is 23 cm⁻¹, with 37% of its kinetic energy on N (13% on N3 and 13% on N1), 33% on O (18% on O1 and 16% on O2) and 28% on C. Under 40 cm⁻¹ the fit can be off by tens of cm⁻¹, and can hide a weak instability. A mode can be low because its atoms are heavy, so these shares needn't show which atom is held most loosely.", "At 300 K its phonons are strongly damped. Heat then also shifts their frequencies, which is left out, and can change the value by a third or more. The widths and the four-phonon share may be too high, and the conductivity too low, since the crystal has stiff bonds, with phonons up to 3278 cm⁻¹, and where such bonds swing, as in a molecular ion, this method can overstate four-phonon scattering. Hydrogen's zero-point motion is large, and its effect on the force constants is left out. In our test, r²SCAN gave LiH 1.5 times its measured conductivity, and NaH 3 times a pressed pellet's.", "In its harmonic spectrum, by frozen waves, a mode at Γ or on the zone's boundary is too soft, beside the calculation's noise, to be sure of its frequency or that it's real.", "The remaining notes are on the crystal's structure and ground state.", "Its volume ends 6% smaller than in the measured structure from which it began. The calculation leaves out thermal and zero-point expansion.", "Another structure of this formula, in space group P2_1/c too, made of separate C₃H₃O₂N₃ molecules whose atoms are bonded differently, lies 78 meV per atom below the crystal."]}, "run_times": {"this_property": ["Drawing of randomly displaced supercells: 6 s on 4 vCPUs (AMD EPYC).", "r²SCAN+rVV10 single point, 74 runs: from 5 s (132 atoms, 2 k-points) to 42 s (220 atoms, 4 k-points) on 16 vCPUs, summing to 14 min.", "r²SCAN DFPT permittivity and Born charges with their ground state (44 atoms, 48 k-points, further k-points of its own for the field's response): 36 s on 16 vCPUs (Intel Xeon).", "phono3py and FourPhonon, phonon Boltzmann transport with three-phonon scattering and randomly sampled four-phonon processes, after a fit of force constants to given forces (44 atoms, 125 three-phonon q-points): 26 min on 16 vCPUs (AMD EPYC).", "Together these used 11 vCPU-hours."]}}